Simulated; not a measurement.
{"property": "core-level binding energies and their shifts (XPS)", "surface": "amorphous Al₂O₃ with 7.2 OH per nm²", "species": "RuCpEt(CO)2 (dicarbonyl(cyclopentadienyl)(ethyl)ruthenium), adsorbed whole. 1 of its O is bonded to 1 Al of the surface.", "structure_from": "r²SCAN+rVV10 in our DFT code relaxed it, after a search with a learned potential. It's the lowest structure found in which the adsorbate stays whole, and its reactions, which may lead lower, weren't searched for. In that functional it lies at -1.01 eV from the clean slab and the free adsorbate.", "series": ["Core levels after adsorption of compounds of Ru on amorphous Al₂O₃ with 7.2 OH per nm², changing the ligands", "Core levels after adsorption of RuCpEt(CO)2 on hydroxylated amorphous oxides, changing the oxide"], "slab": "The slab was cut from a glass that the learned potential PET-MAD-S 1.6 quenched from the melt, and that r²SCAN+rVV10 relaxed to zero stress. Its lower part is held, and carries three split water molecules. That potential placed the water, and annealed the slab, and r²SCAN+rVV10 then chose among several forms. Here its cell has 36 Al, 63 O, 24 H, Ru and 9 C in all, on 1.11 nm², which makes 0.90 of the added species per nm². This is one patch of 1.1 nm² of one glass, whose sites differ from each other and from other patches'. The clean face is metastable, as a rearranged form of a slab of 111 atoms lies about 1.0 eV lower in r²SCAN+rVV10.", "definition": "A binding energy is the energy that takes one electron out of that atom's core shell, with the other electrons relaxed and the nuclei held, as in the main line of an X-ray photoelectron spectrum (XPS). It counts from the clean face's vacuum level, with the substrate's own lines held where they are on the clean face, as spectra are aligned in practice. A measured spectrum counts from the sample's Fermi level, and so lies several eV lower, so it's the distances between the lines here, the substrate's included, that compare with one. A shift is this line less the other, so that a positive one is a higher binding energy. Its initial-state part is the change in the depth of the shell's Kohn–Sham level without a hole, and its final-state part is the rest, which is negative where the hole is better screened. Satellites, multiplets and vibrations are left out.", "method": "Plane-wave PAW DFT in VASP 6.6.1, in r²SCAN, HSE06 and PBEsol, all on that one structure, with a cutoff of 450 eV, real-space projectors, Gaussian smearing of 0.05 eV, the Γ point, and the Coulomb kernel cut off across the vacuum. The PAW files are Al_GW, O, H, Ru and C. Each energy is the difference of two self-consistent total energies, with and without the hole (ΔSCF). The hole is spherical and has no spin, and the rest of the core is frozen. The runs have no spin. The electron leaves the slab. Our own classical correction turns the thin slab, with a hole in every cell, into a thick solid with one hole. It treats the hole as a charge in a layered dielectric (after Komsa and Pasquarello, Phys. Rev. Lett. 110, 095505, 2013), whose permittivity is the slab's own answer to a field in r²SCAN. With a hole the bands' fillings are held, with few or no empty bands, so VASP's warnings of too few bands and of their order are expected. The energy is minimised until a step gains under 3 meV, or for at most 16 steps (twice, if those still gain over 30), in PBEsol from the ground state's orbitals, and then in each other functional from the last one's. That aims at the state which grows out of the ground state, though where the hole pulls an empty level down, electrons can drift into it. Charges are Bader's, from critic2, and count the hole's own. They're only a rough guide to a shift, since a hole makes its atom's basin swell, and the border between two atoms of one element moves easily. So a species' gain of Bader electrons overstates what the hole draws from the slab, most of all where its atom is bonded to the surface. A bond here is a distance within about 0.4 Å of the sum of two covalent radii.", "scale": "The calculation gives only differences, so each functional is made to match one measured line of each element, which no shift depends on: Ru 3d5/2 at 280 eV from the Fermi level in ruthenium (as given by the X-Ray Data Booklet), with HSE06 made to match r²SCAN on RuCp2 gas instead; O 1s at 539.9 eV in H2O gas (as given by Ozaki et al., 2016); C 1s at 290.84 eV in CH4 gas (as given by Wang and Chong, 2025); Al 2p3/2 at 72.7 eV from the Fermi level in aluminium (as given by Preobrajenski et al., 2021), with HSE06 made to match r²SCAN on AlCl3 gas instead. ", "known_errors": "Our lab check was on OH, water and small molecules on oxides, half of them on TiO₂. r²SCAN missed 14 measured shifts between two lines of one element in one sample by 0.30 eV on average, or 11% of their mean size (HSE06 by 0.31 eV and PBEsol by 0.29 eV), and by 1.1 at most, and had the right sign in 14 of the 14 of 0.2 eV or more. It missed 4 distances between lines of unlike elements by 0.34 eV on average, or 0.16% (HSE06 by 0.26 eV and PBEsol by 0.53 eV), and by 0.5 at most. That met our own marks. It had no case like this one, with such a species on this sort of substrate, so these values' errors may be larger. A transition metal's own line in a compound is less sure: r²SCAN missed 6 measured shifts of Ti, Cr, Fe and Co between gases by 0.45 eV on average, or 18% (HSE06 by 0.30 eV). The scale of Ru and Al is set in a metallic crystal, and carries over to other materials less well. On such scales r²SCAN's binding energies of gases were off from measurements by -0.1 to +0.1 eV for Sn, -1.2 to -0.3 eV for Ti, -1.1 to -0.3 eV for Cr, +0.3 to +0.4 eV for Fe and +0.2 to +0.9 eV for Co (at most 0.3%), and no other element was tested. A distance between such a line and another element's has that error too, and shifts between like compounds should be surer. On the molecules by which we chose the PAW files, r²SCAN's shifts differed on average from those of all-electron PySCF, whose whole core relaxes, by 0.34 eV for Ru (5%; 3 molecules; 0.07 eV in the final-state part alone), 0.03 eV for O (2%; 8 molecules; 0.05 eV in the final-state part alone), 0.05 eV for C (1%; 10 molecules; 0.03 eV in the final-state part alone) and 0.15 eV for Al (6%; 6 molecules; 0.09 eV in the final-state part alone). In tests on a few insulators and semiconductors, a line moved by 0.03 eV on average and 0.16 at most with the holes twice as far apart, at the same coverage (21 holes, in PBEsol); by 0.03 eV on average and 0.10 at most with a thicker slab (9 holes, in PBEsol); by 0.01 eV on average and 0.08 at most with a finer k-mesh (15 holes, in PBEsol); by 0.03 eV on average and 0.13 at most with a cutoff of 600 eV and exact projectors (9 holes, in r²SCAN). Between our thin slabs of one compound, the distance of the substrate's own lines from each other varies by up to about 0.4 eV (0.7 in SrTiO₃). No shift of a surface species from a free molecule was checked against measurements, and such a one also has the error of the face's vacuum level. The lines are for this coverage, and include the field of the species in the other cells. In three PBEsol tests outside metals, a quarter of the coverage moved a line by 0.14 to 0.37 eV, or 14 to 27% of the species' change to the vacuum level. A line also depends on its structure: bonds 0.02 Å shorter moved one molecule's Hf 4f by 0.22 eV.", "substrate": {"about": "Its own lines are of a hole on one atom near the clean slab's middle, which is only 5 Å under its outermost atoms, moved by their initial-state shifts to the mean of that element's atoms there.", "binding_energy_eV": {"Al 2p3/2": {"r²SCAN": 79.2, "HSE06": 79.16, "PBEsol": 78.93}, "O 1s": {"r²SCAN": 536.03, "HSE06": 535.99, "PBEsol": 536.04}}, "standard_deviation_of_those_atoms'_levels_in_r²SCAN_eV": {"Al": 0.38, "O": 0.44}, "electronic_permittivity_in_the_slab's_middle_in_r²SCAN": 2.8, "change_of_the_vacuum_level_from_the_clean_face's_in_r²SCAN_eV": -0.43}, "lines": [{"line": "Ru 3d5/2", "atom": "Ru1", "which_is": "Ru in RuCpEt(CO)2, bonded to 8 C", "atoms_like_it_with_itself": 1, "bond_lengths_ang": {"C": "1.83 to 2.30"}, "height_over_the_clean_face's_outermost_heavy_atom_ang": 1.6, "binding_energy_eV": {"r²SCAN": 287.24, "HSE06": 287.18, "PBEsol": 286.97}, "shifts": [{"from": "free RuCpEt(CO)2's Ru bonded to 8 C", "eV": {"r²SCAN": -0.03, "HSE06": -0.01, "PBEsol": -0.11}, "initial-state_part_in_r²SCAN_eV": 0.76, "final-state_part_in_r²SCAN_eV": -0.79}], "in_r²SCAN": {"bader_charge_without_and_with_the_hole_e": [0.77, 0.42], "species'_gain_of_bader_electrons_with_the_hole": 0.07, "correction_for_the_hole's_images_already_included_eV": 3.21}}, {"line": "O 1s", "atom": "O2", "which_is": "O in RuCpEt(CO)2, bonded to C, and to Al of the surface", "atoms_like_it_with_itself": 1, "bond_lengths_ang": {"C": [1.17], "surface Al": [2.2]}, "height_over_the_clean_face's_outermost_heavy_atom_ang": 0.1, "binding_energy_eV": {"r²SCAN": 538.91, "HSE06": 538.95, "PBEsol": 538.85}, "shifts": [{"from": "the substrate's own line", "eV": {"r²SCAN": 2.87, "HSE06": 2.96, "PBEsol": 2.81}, "initial-state_part_in_r²SCAN_eV": 3.13, "final-state_part_in_r²SCAN_eV": -0.26}, {"from": "free RuCpEt(CO)2's O bonded to C", "eV": {"r²SCAN": 0.13, "HSE06": 0.1, "PBEsol": 0.05}, "initial-state_part_in_r²SCAN_eV": 0.99, "final-state_part_in_r²SCAN_eV": -0.86}], "in_r²SCAN": {"bader_charge_without_and_with_the_hole_e": [-1.25, -0.75], "species'_gain_of_bader_electrons_with_the_hole": 0.07, "correction_for_the_hole's_images_already_included_eV": 3.15}}, {"line": "C 1s", "atom": "C3", "which_is": "C in RuCpEt(CO)2, bonded to H, 2 C and Ru", "atoms_like_it_with_itself": 5, "bond_lengths_ang": {"H": [1.08], "C": [1.43, 1.43], "Ru": [2.28]}, "height_over_the_clean_face's_outermost_heavy_atom_ang": 2.2, "binding_energy_eV": {"r²SCAN": 290.3, "HSE06": 290.37, "PBEsol": 290.36}, "shifts": [{"from": "free RuCpEt(CO)2's C bonded to H, 2 C and Ru", "eV": {"r²SCAN": -0.45, "HSE06": -0.45, "PBEsol": -0.5}, "initial-state_part_in_r²SCAN_eV": 0.28, "final-state_part_in_r²SCAN_eV": -0.73}], "in_r²SCAN": {"bader_charge_without_and_with_the_hole_e": [-0.12, -1.22], "species'_gain_of_bader_electrons_with_the_hole": 0.06, "range_of_the_like_atoms'_initial-state_shifts_from_this_one_eV": [-0.08, 0.31], "correction_for_the_hole's_images_already_included_eV": 3.24}}, {"line": "O 1s", "atom": "O4", "which_is": "O in RuCpEt(CO)2, bonded to C", "atoms_like_it_with_itself": 1, "bond_lengths_ang": {"C": [1.15]}, "height_over_the_clean_face's_outermost_heavy_atom_ang": 3.9, "binding_energy_eV": {"r²SCAN": 538.77, "HSE06": 538.87, "PBEsol": 538.72}, "shifts": [{"from": "the substrate's own line", "eV": {"r²SCAN": 2.74, "HSE06": 2.88, "PBEsol": 2.68}, "initial-state_part_in_r²SCAN_eV": 2.84, "final-state_part_in_r²SCAN_eV": -0.1}, {"from": "free RuCpEt(CO)2's O bonded to C", "eV": {"r²SCAN": -0.03, "HSE06": 0.0, "PBEsol": -0.1}, "initial-state_part_in_r²SCAN_eV": 0.68, "final-state_part_in_r²SCAN_eV": -0.71}], "in_r²SCAN": {"bader_charge_without_and_with_the_hole_e": [-1.15, -0.67], "species'_gain_of_bader_electrons_with_the_hole": 0.07, "correction_for_the_hole's_images_already_included_eV": 3.31}}, {"line": "C 1s", "atom": "C5", "which_is": "C in RuCpEt(CO)2, bonded to O and Ru", "atoms_like_it_with_itself": 2, "bond_lengths_ang": {"O": [1.15], "Ru": [1.86]}, "height_over_the_clean_face's_outermost_heavy_atom_ang": 3.0, "binding_energy_eV": {"r²SCAN": 292.62, "HSE06": 293.08, "PBEsol": 292.54}, "shifts": [{"from": "free RuCpEt(CO)2's C bonded to O and Ru", "eV": {"r²SCAN": -0.06, "HSE06": -0.04, "PBEsol": -0.14}, "initial-state_part_in_r²SCAN_eV": 0.67, "final-state_part_in_r²SCAN_eV": -0.73}], "in_r²SCAN": {"bader_charge_without_and_with_the_hole_e": [0.97, 0.42], "species'_gain_of_bader_electrons_with_the_hole": 0.07, "range_of_the_like_atoms'_initial-state_shifts_from_this_one_eV": [0.0, 0.33], "correction_for_the_hole's_images_already_included_eV": 3.26}}, {"line": "C 1s", "atom": "C6", "which_is": "C in RuCpEt(CO)2, bonded to 2 H, C and Ru", "atoms_like_it_with_itself": 1, "bond_lengths_ang": {"H": [1.09, 1.09], "C": [1.52], "Ru": [2.17]}, "height_over_the_clean_face's_outermost_heavy_atom_ang": 0.8, "binding_energy_eV": {"r²SCAN": 289.27, "HSE06": 289.29, "PBEsol": 289.37}, "shifts": [{"from": "free RuCpEt(CO)2's C bonded to 2 H, C and Ru", "eV": {"r²SCAN": -0.16, "HSE06": -0.13, "PBEsol": -0.23}, "initial-state_part_in_r²SCAN_eV": 0.66, "final-state_part_in_r²SCAN_eV": -0.82}], "in_r²SCAN": {"bader_charge_without_and_with_the_hole_e": [-0.14, -1.09], "species'_gain_of_bader_electrons_with_the_hole": 0.07, "correction_for_the_hole's_images_already_included_eV": 3.16}}, {"line": "C 1s", "atom": "C7", "which_is": "C in RuCpEt(CO)2, bonded to 3 H and C", "atoms_like_it_with_itself": 1, "bond_lengths_ang": {"H": [1.09, 1.09, 1.1], "C": [1.52]}, "height_over_the_clean_face's_outermost_heavy_atom_ang": 1.2, "binding_energy_eV": {"r²SCAN": 289.85, "HSE06": 289.84, "PBEsol": 289.81}, "shifts": [{"from": "free RuCpEt(CO)2's C bonded to 3 H and C", "eV": {"r²SCAN": -0.28, "HSE06": -0.26, "PBEsol": -0.36}, "initial-state_part_in_r²SCAN_eV": 0.47, "final-state_part_in_r²SCAN_eV": -0.75}], "in_r²SCAN": {"bader_charge_without_and_with_the_hole_e": [-0.05, -1.11], "species'_gain_of_bader_electrons_with_the_hole": 0.05, "correction_for_the_hole's_images_already_included_eV": 3.18}}, {"line": "Al 2p3/2", "atom": "Al8", "which_is": "surface Al bonded to 5 O, and to O of the species", "atoms_like_it_with_itself": 1, "bond_lengths_ang": {"O": [1.82, 1.85, 1.87, 1.94, 2.01], "species O": [2.2]}, "height_over_the_clean_face's_outermost_heavy_atom_ang": -2.0, "binding_energy_eV": {"r²SCAN": 80.03, "HSE06": 80.03, "PBEsol": 79.73}, "shifts": [{"from": "the substrate's own line", "eV": {"r²SCAN": 0.84, "HSE06": 0.87, "PBEsol": 0.79}, "initial-state_part_in_r²SCAN_eV": 0.74, "final-state_part_in_r²SCAN_eV": 0.1}], "in_r²SCAN": {"bader_charge_without_and_with_the_hole_e": [2.52, 2.97], "correction_for_the_hole's_images_already_included_eV": 2.9}}], "agreement_of_the_functionals": {"shifts_whose_sign_they_agree_on": 6, "shifts_whose_sign_they_disagree_on": 0, "other_shifts_within_0.1_eV_of_zero_in_one_or_more": 4, "their_mean_span": "0.10 eV, or 14% of the shifts' mean size"}, "clean_face's_top_atoms'_binding_energies_in_r²SCAN_eV": ["O bonded to H and 2 Al, 1.3 Å deep: 537.32", "O bonded to H and 2 Al, 2.4 Å deep: 537.54", "Al bonded to 5 O, 1.4 Å deep: 79.40", "Al bonded to 5 O, 3.2 Å deep: 79.84", "O bonded to H and Al, 0.0 Å deep: 536.31", "O bonded to H and Al, 0.5 Å deep: 537.19", "O bonded to H and 3 Al, 2.9 Å deep: 537.35", "Al bonded to 6 O, 2.8 Å deep: 79.67", "O bonded to 3 Al, 2.8 Å deep: 535.97", "O bonded to 3 Al, 2.8 Å deep: 536.76", "Al bonded to 4 O, 3.0 Å deep: 79.31", "O bonded to 2 Al, 2.5 Å deep: 535.84"], "structure": {"about": "In Å, with z along the outward normal. The atoms with lines are numbered, and the rest of the species and the slab's nearest atoms follow.", "cell_ang": [[10.363, 0.0, 0.0], [-0.074, 10.699, 0.0], [0.0, 0.0, 26.0]], "atoms": ["Ru1 0.00 0.00 0.00", "O2 2.26 1.17 -1.58", "C3 -2.18 -0.39 0.55", "O4 1.77 -0.83 2.28", "C5 1.10 -0.51 1.40", "C6 0.43 -1.93 -0.89", "C7 -0.51 -3.05 -0.49", "Al8 2.96 1.26 -3.66", "C -2.11 -0.13 -0.85", "C -1.64 1.20 -1.02", "C -1.44 1.78 0.27", "C -1.76 0.79 1.23", "H -2.35 -0.81 -1.65", "H -1.45 1.70 -1.96", "H -1.07 2.77 0.47", "H -1.70 0.90 2.31", "H -2.51 -1.31 1.00", "H -0.18 -4.01 -0.91", "H -1.53 -2.89 -0.84", "H -0.55 -3.19 0.60", "H 0.40 -1.76 -1.97", "H 1.45 -2.19 -0.59", "C 1.40 0.69 -0.95", "H 2.20 -2.58 -2.11", "O 4.00 -0.24 -3.55", "O 4.26 2.39 -2.99", "O 1.38 0.33 -4.04", "O 1.83 2.78 -4.09", "O 3.94 1.56 -5.39", "O -1.17 2.21 -4.07", "H -2.16 3.79 -1.62", "H 5.68 -1.02 -1.24", "H -0.80 5.76 -3.08", "H 4.00 3.23 -2.55", "O -1.99 -0.62 -4.13", "O 0.45 -2.45 -4.45", "O 2.98 -2.85 -2.61", "O -1.64 4.29 -2.25", "O 5.56 -1.86 -1.68", "Al 0.49 1.77 -4.61", "Al 4.96 -0.01 -5.12", "Al 5.30 2.65 -4.48", "H -3.45 -1.11 -4.28", "Al -2.39 0.98 -4.64", "Al -1.82 3.98 -4.00", "Al 1.39 -1.02 -5.18", "Al 2.42 4.11 -5.05"]}, "run_times": ["the ground state of a slab in VASP, in PBEsol and then r²SCAN and then HSE06, with its answer to a field (133 atoms): 720 s on 16 vCPUs (Intel Xeon).", "a core hole of a slab in VASP, in PBEsol and then r²SCAN and then HSE06, 8 runs (133 atoms): 485 to 919 s each on 16 vCPUs (AMD EPYC)."]}